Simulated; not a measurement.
{"formula": "Rb3MnF5", "space_group": "I4/mcm", "property": "band gap", "method": {"name": "HSE06, without phonons or spin–orbit coupling", "program": "dft"}, "notes": ["Excitations within a partly filled d shell can absorb light far below this gap.", "Coordinates of k are in the reciprocal axes of the conventional cell.", "The remaining notes are on the crystal's structure and ground state.", "r²SCAN+U can choose the wrong magnetic order, or give one to a crystal that really has none."], "structure": {"cell": {"a": 7.451, "c": 12.648}, "sites": [["Rb", "4a", 0, 0, 0.25], ["Rb", "8h", 0.1715, 0.6715, 0], ["Mn", "4b", 0, 0.5, 0.25], ["F", "4c", 0, 0, 0], ["F", "16l", 0.1462, 0.6462, 0.3473]], "relaxed_in": "r²SCAN+U (U = 1.7 eV on Mn)", "starting_structure": "a calculated one from the Open Quantum Materials Database"}, "values": {"band_gap_eV": 5.3, "gap_type": "indirect, but nearly direct", "valence_top_at": "zone-boundary point k = (0, 0, 1)", "conduction_bottom_at": "Γ", "least_direct_gap_eV": 5.32, "least_direct_gap_at": "Γ", "sizes_of_the_largest_moments_within_atomic_spheres_μB": {"Mn": 4.03}}, "ground_state": {"method": "r²SCAN+U", "program": "dft", "energy_above_hull_meV_per_atom": 84, "band_gap_eV": 4.28, "magnetic_order": "antiferromagnetic"}, "notes_on_the_results": {"on_the_method": {"known_error": "We have no test on such salts of divalent manganese, and in our tests on ten ionic halides without moments, to which it gave 4 to 6 eV, HSE06 was 1.1 to 2.6 eV narrower than the measured band gap."}}, "run_times": {"this_property": ["HSE06 single point with band energies (18 atoms, 16 k-points, bands at 2 k-points, spin-polarised): 65 s on 16 vCPUs (Intel Xeon)."]}}